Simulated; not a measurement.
{"material": "amorphous Hf₈₂Sc₁₃Mg₅ oxide", "family": "amorphous high-κ oxides", "design": {"base": "Hf", "second": "Sc", "second_percent": 13, "third": "Mg", "third_percent": 5, "fourth": null, "fourth_percent": 0, "nitrogen": 0}, "nominal_atomic_percent": {"Hf": 28.42, "Mg": 1.73, "O": 65.34, "Sc": 4.51}, "method": "One cell of this glass, which learned potentials quenched from the melt and DFT then relaxed. One cell's values scatter about the glass's. Springs kept the hot anions from pairing. So fast a quench leaves more disorder than a real glass has, and the composition may really crystallise or unmix. VASP then calculated the cells in r²SCAN+rVV10 at one k-point, without spin. A cell counts as relaxed if no force is over 0.15 eV/Å. A learned potential proposes how the ions follow a strain or a field, and directions in which it slides are pinned. That can leave one cell's modulus a fifth too high. The moduli are Voigt's averages, an upper bound. Neighbours are counted within 1.32 times the cation's usual distance to its three nearest anions, and their means are over the cations. The mean bond length averages each kind of bond's median. The formation energy is from the elements' crystals and molecules, whose runs had their own cutoff and k-meshes, with no correction. The electrons' responses are plain r²SCAN's. The spectrum is of independent electrons on a finer mesh, with the empty bands raised by HSE06's shift. Tauc's line is fitted where α is 30,000 to 200,000 per cm, and no gap is given where it ends well below the cells' lowest transitions. The index is at 633 nm, from ε∞ in a finite field, with that spectrum's dispersion.", "check_against_measurements": {"summary": "Against measurements on dense films and bulk glasses of oxides and oxynitrides, this method's mean error, and its root-mean-square error in a change, were: density 1% low and 5% (45 cases); Young's modulus 18% low and 21% (29 cases); index 1% high and 3% (34 cases); dielectric constant κ 3% low and 37% (76 cases); Tauc gap 13% low and 23% (31 cases, and 1 with no value). Over amorphous materials of all sorts, they were 1% high and 2% for 50 bond lengths, and 1% high and 13% for 53 coordination numbers. No formation energy or thermal conductivity was compared.", "properties": {"density": {"bar": "met", "least_change_taken_as_resolved": "12%"}, "Young's modulus": {"bar": "missed, with an error in a change of 21% (23% among films), against a bar of 11% and 64% for predicting no change", "least_change_taken_as_resolved": "26%"}, "refractive index": {"bar": "missed, with an error in a change of 4.1% among films, against a bar of 3.5% and 19% for predicting no change", "least_change_taken_as_resolved": "7%"}, "dielectric constant κ": {"bar": "missed, with an error in a change of 37% (45% among films), against a bar of 15% and 90% for predicting no change", "least_change_taken_as_resolved": "57%"}, "Tauc gap": {"bar": "missed, with an error in a change of 23%, against a bar of 9% and 39% for predicting no change", "least_change_taken_as_resolved": "26%"}, "mean bond length": {"bar": "missed, with an error in a change of 2.7% among films, against a bar of 2% and 22% for predicting no change", "least_change_taken_as_resolved": "4%"}, "mean coordination number": {"bar": "missed, with an error in a change of 13% (15% among films), against a bar of 10% and 69% for predicting no change", "least_change_taken_as_resolved": "17%"}}}, "atoms_in_the_cell": {"Hf": 29, "Mg": 2, "O": 66, "Sc": 4}, "density_g_per_cm3": 8.647, "youngs_modulus_gpa": 165.062, "mean_coordination": 6.343, "mean_bond_length_angstrom": 2.106, "formation_energy_ev_per_atom": -3.708, "static_dielectric_constant": 17.087, "refractive_index": 2.071, "tauc_gap_ev": 5.509, "bulk_modulus_gpa": 139.013, "shear_modulus_gpa": 63.383, "electronic_dielectric_constant": 4.166, "hse06_gap_between_levels_at_gamma_ev": 5.425, "failures": [], "structure_from_the_learned_potential": {"cubic_cell_side_angstrom": 10.776, "positions_angstrom": {"Hf": [[9.29, 6.673, 0.605], [7.194, 7.392, 3.096], [2.91, 6.183, 8.45], [0.172, 8.897, 3.223], [3.355, 2.571, 0.723], [8.427, 8.412, 5.894], [9.004, 4.76, 8.543], [5.922, 4.522, 0.78], [10.353, 8.251, 8.509], [1.813, 2.868, 7.941], [2.34, 0.661, 5.024], [5.949, 6.827, 8.234], [0.299, 1.385, 2.395], [2.761, 10.181, 0.583], [8.764, 3.688, 2.014], [10.078, 3.228, 4.765], [4.138, 6.284, 3.715], [4.007, 4.041, 5.944], [8.167, 0.337, 4.149], [7.308, 4.878, 5.581], [2.614, 9.517, 8.202], [5.296, 1.125, 6.03], [0.599, 4.103, 10.771], [7.99, 2.045, 7.123], [8.448, 9.758, 0.996], [4.439, 8.767, 5.745], [2.112, 7.125, 0.619], [6.746, 10.07, 8.25], [5.372, 7.649, 0.368]], "Mg": [[5.482, 3.164, 8.506], [10.389, 0.253, 6.903]], "O": [[9.569, 6.502, 9.299], [9.279, 1.284, 8.367], [8.648, 9.219, 7.82], [9.168, 1.929, 3.188], [6.315, 1.297, 8.18], [3.926, 6.529, 10.244], [7.059, 8.325, 1.234], [1.443, 7.382, 7.75], [4.01, 7.832, 7.782], [4.751, 3.55, 10.274], [6.012, 8.567, 9.433], [3.157, 0.089, 9.548], [7.154, 2.871, 1.037], [7.63, 3.339, 8.938], [0.973, 2.123, 4.172], [2.1, 8.57, 9.957], [6.422, 8.266, 6.753], [9.912, 10.484, 2.231], [7.51, 5.824, 7.438], [3.81, 2.585, 7.527], [2.464, 9.718, 6.162], [6.449, 1.467, 4.28], [5.442, 5.143, 4.875], [3.771, 2.203, 5.066], [6.508, 6.008, 10.129], [7.955, 5.625, 1.89], [1.312, 8.792, 1.555], [6.181, 3.176, 6.412], [7.334, 0.232, 2.183], [9.833, 9.735, 5.077], [5.519, 6.25, 1.991], [1.619, 5.654, 9.929], [5.396, 7.858, 4.074], [7.959, 6.66, 4.829], [9.322, 1.496, 5.659], [8.245, 4.039, 4.045], [0.321, 6.091, 1.199], [2.934, 4.742, 4.389], [2.29, 4.694, 7.108], [9.618, 8.594, 10.516], [8.927, 3.866, 6.59], [7.716, 10.749, 10.169], [9.29, 4.567, 0.034], [4.812, 10.257, 7.273], [1.963, 3.792, 1.502], [4.741, 5.26, 7.733], [4.288, 0.807, 1.299], [10.018, 2.271, 0.679], [7.279, 0.137, 6.242], [3.928, 8.65, 1.19], [1.773, 1.087, 1.097], [0.607, 9.924, 8.172], [0.736, 7.159, 3.966], [0.016, 3.81, 8.68], [2.047, 2.841, 9.894], [0.361, 4.845, 5.145], [2.791, 6.298, 2.274], [9.994, 7.355, 6.616], [9.241, 7.956, 2.317], [3.19, 7.221, 5.263], [4.771, 3.408, 2.047], [7.602, 9.135, 4.093], [4.332, 10.564, 4.748], [1.402, 10.535, 3.517], [10.585, 3.902, 2.732], [1.282, 1.415, 6.701]], "Sc": [[1.013, 6.596, 5.85], [5.84, 1.55, 2.343], [1.296, 5.168, 3.18], [8.479, 1.842, 10.131]]}}, "structure_relaxed_by_dft": {"cubic_cell_side_angstrom": 10.745, "positions_angstrom": {"Hf": [[9.234, 6.659, 0.591], [7.177, 7.362, 3.094], [2.906, 6.156, 8.409], [0.166, 8.882, 3.216], [3.333, 2.552, 0.705], [8.403, 8.375, 5.887], [8.968, 4.763, 8.522], [5.901, 4.507, 0.779], [10.345, 8.241, 8.491], [1.801, 2.862, 7.912], [2.33, 0.66, 4.993], [5.925, 6.808, 8.228], [0.296, 1.404, 2.368], [2.728, 10.14, 0.596], [8.718, 3.679, 2.02], [10.044, 3.209, 4.758], [4.129, 6.264, 3.693], [4.0, 4.034, 5.907], [8.141, 0.338, 4.145], [7.291, 4.863, 5.575], [2.656, 9.506, 8.175], [5.264, 1.119, 6.047], [0.576, 4.091, 10.727], [7.96, 2.045, 7.111], [8.42, 9.734, 1.003], [4.441, 8.726, 5.729], [2.099, 7.096, 0.607], [6.735, 10.047, 8.253], [5.352, 7.637, 0.381]], "Mg": [[5.459, 3.165, 8.474], [10.358, 0.254, 6.908]], "O": [[9.64, 6.464, 9.284], [9.238, 1.269, 8.364], [8.627, 9.195, 7.809], [9.144, 1.92, 3.186], [6.275, 1.299, 8.166], [3.962, 6.515, 10.179], [7.061, 8.282, 1.228], [1.456, 7.371, 7.726], [4.018, 7.799, 7.748], [4.73, 3.544, 10.235], [5.993, 8.546, 9.417], [3.16, 0.119, 9.542], [7.118, 2.848, 1.038], [7.586, 3.334, 8.908], [0.974, 2.122, 4.152], [2.126, 8.54, 9.913], [6.406, 8.242, 6.739], [9.885, 10.465, 2.212], [7.505, 5.833, 7.422], [3.804, 2.565, 7.482], [2.451, 9.695, 6.134], [6.435, 1.471, 4.295], [5.435, 5.133, 4.847], [3.758, 2.199, 5.033], [6.542, 6.001, 10.11], [7.92, 5.604, 1.901], [1.283, 8.754, 1.525], [6.173, 3.168, 6.394], [7.302, 0.245, 2.181], [9.82, 9.7, 5.057], [5.501, 6.238, 1.987], [1.654, 5.615, 9.897], [5.385, 7.842, 4.059], [7.945, 6.635, 4.817], [9.284, 1.481, 5.648], [8.208, 4.018, 4.039], [0.307, 6.052, 1.165], [2.919, 4.733, 4.365], [2.285, 4.682, 7.07], [9.578, 8.574, 10.477], [8.909, 3.859, 6.574], [7.666, 10.719, 10.147], [9.226, 4.549, 0.023], [4.773, 10.216, 7.283], [1.931, 3.757, 1.492], [4.743, 5.226, 7.699], [4.247, 0.798, 1.329], [9.973, 2.272, 0.672], [7.246, 0.131, 6.247], [3.903, 8.614, 1.212], [1.745, 1.088, 1.051], [0.632, 9.91, 8.164], [0.758, 7.145, 3.94], [0.009, 3.798, 8.641], [2.041, 2.84, 9.852], [0.353, 4.835, 5.117], [2.786, 6.252, 2.242], [9.972, 7.329, 6.608], [9.229, 7.934, 2.308], [3.187, 7.189, 5.259], [4.744, 3.405, 2.038], [7.591, 9.108, 4.079], [4.336, 10.529, 4.746], [1.426, 10.513, 3.46], [10.542, 3.878, 2.721], [1.263, 1.42, 6.665]], "Sc": [[1.022, 6.583, 5.826], [5.793, 1.543, 2.377], [1.282, 5.141, 3.157], [8.418, 1.852, 10.123]]}}, "run_times": ["melt and quench on the learned potential PET-MAD-S 1.6 (with VASP's single points, to correct its pressure), 6 runs (98 to 101 atoms): 6,081 to 11,548 s each on 4 vCPUs (AMD EPYC, Intel Xeon).", "r²SCAN+rVV10 relaxation in VASP, 6 runs (98 to 101 atoms): 305 to 1,332 s each on 16 vCPUs (AMD EPYC, Intel Xeon).", "r²SCAN response to a field in VASP, 4 runs (98 to 101 atoms): 1,447 to 3,135 s each on 16 vCPUs (AMD EPYC).", "r²SCAN+rVV10 force constants in VASP, 4 runs (98 to 101 atoms): 906 to 1,687 s each on 16 vCPUs (AMD EPYC, Intel Xeon).", "r²SCAN+rVV10 elastic constants in VASP, 5 runs (98 to 101 atoms): 1,322 to 1,988 s each on 16 vCPUs (AMD EPYC, Intel Xeon).", "HSE06 levels in VASP, 4 runs (98 to 101 atoms): 251 to 564 s each on 16 vCPUs (AMD EPYC, Intel Xeon).", "r²SCAN optical spectrum in VASP, 4 runs (98 to 101 atoms): 690 to 1,319 s each on 16 vCPUs (AMD EPYC, Intel Xeon).", "r²SCAN+rVV10 elastic constants in VASP, with no result: 1,731 s on 16 vCPUs (AMD EPYC)."]}